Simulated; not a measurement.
{"formula": "LaIr2Sn4", "space_group": "Pnma", "property": "Mössbauer parameters", "of": {"nucleus": "119Sn"}, "method": {"name": "r²SCAN", "program": "dft", "known_error": "In our tests its isomer shifts missed 27 measured ones by 0.12 mm/s on average, and its splittings were typically a quarter off, and too large for tin(II)."}, "notes": ["The parameters are for atoms at rest. Velocities are for the γ ray of 23.87 keV. The splitting has the sign of eQVzz, for the excited level's tabulated quadrupole moment Q of −132 mb (Stone, IAEA, INDC(NDS)-0833, 2021). A site's number counts its element's sites in the structure's order.", "The isomer shift is against CaSnO₃ or SnO₂, from the density at the nucleus by a straight line that is fitted to the measured shifts of 27 sites. How well it ranks similar crystals hasn't been tested.", "Spin–orbit coupling is left out, which can move the gradients at and beside Ir and Sn. In our tests it moved some heavy elements' by next to nothing, and Bi's in Bi₂Se₃ by over half."], "structure": {"cell": {"a": 18.565, "b": 4.523, "c": 7.258}, "sites": [["La", "4c", 0.1416, 0.25, 0.0044], ["Ir", "4c", 0.2133, 0.25, 0.5186], ["Ir", "4c", 0.4654, 0.25, 0.7521], ["Sn", "4c", 0.0672, 0.25, 0.4778], ["Sn", "4c", 0.305, 0.25, 0.2244], ["Sn", "4c", 0.318, 0.25, 0.8066], ["Sn", "4c", 0.4681, 0.25, 0.3657]], "relaxed_in": "r²SCAN", "starting_structure": "a calculated one from the Alexandria database"}, "values": {"sites": {"Sn1": {"isomer_shift_mm_per_s": 1.75, "quadrupole_splitting_mm_per_s": 0.78, "Vzz_1e21_V_per_m2": -9.4, "asymmetry": 0.15, "Vzz_axis": "at 21° to its shortest bond (to Ir)"}, "Sn2": {"isomer_shift_mm_per_s": 1.83, "quadrupole_splitting_mm_per_s": -1.22, "Vzz_1e21_V_per_m2": 14.6, "asymmetry": 0.21, "Vzz_axis": "at 47° to its shortest bond (to Ir)"}, "Sn3": {"isomer_shift_mm_per_s": 1.69, "quadrupole_splitting_mm_per_s": -0.54, "Vzz_1e21_V_per_m2": 6.3, "asymmetry": 0.41, "Vzz_axis": "towards a neighbouring Ir"}, "Sn4": {"isomer_shift_mm_per_s": 1.89, "quadrupole_splitting_mm_per_s": -1.35, "Vzz_1e21_V_per_m2": 16.0, "asymmetry": 0.34, "Vzz_axis": "at 90° to its shortest bond (to Ir)"}}, "mean_isomer_shift_mm_per_s": 1.79}, "ground_state": {"method": "r²SCAN", "program": "dft", "energy_above_hull_meV_per_atom": 0, "magnetic_order": "none"}, "notes_on_the_results": {"notes": ["By Löwdin's projections, Sn1's valence shell holds 1.43 s and 2.54 p electrons, of which the p orbital along the axis of Vzz holds 0.89 electrons, and the two across it 0.82 each on average; Sn2's valence shell holds 1.36 s and 2.67 p electrons, of which the p orbital along the axis of Vzz holds 0.80 electrons, and the two across it 0.94 each on average; Sn4's valence shell holds 1.37 s and 2.65 p electrons, of which the p orbital along the axis of Vzz holds 0.78 electrons, and the two across it 0.93 each on average. These counts move charge from anions to cations, so they compare only between sites with like neighbours, and to about 0.03 electron. In our tests an imbalance of under 0.2 electron followed the gradient poorly. In a few test crystals an s electron was worth about +3.6 mm/s of shift, and a p electron −0.4."]}, "run_times": {"this_property": ["r²SCAN single point with electric field gradients, 2 runs (28 atoms): 34 s (100 k-points) and 42 s (160 k-points) on 16 vCPUs (Intel Xeon).", "r²SCAN single point (28 atoms, 140 k-points): 77 s on 16 vCPUs (Intel Xeon).", "Together these used 41 vCPU-minutes."]}}